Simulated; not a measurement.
{"formula": "NbWB2", "space_group": "Amm2", "property": "Bader charges", "method": {"name": "r²SCAN, with Bader's analysis of the density", "program": "our DFT code", "known_error": "In our tests on over 100 crystals, our DFT code's and VASP's mean charges of an element differed by 0.01 e in the median, and by about 0.3 e at most, in perchlorates, where our DFT code's match a calculation with all the electrons."}, "notes": ["Sites are numbered by element in the order of the structure's list, and are given only where an element's atoms differ by 0.05 e or more.", "A Bader charge is not an oxidation state: in a salt it's usually smaller, and in an alloy it also counts how the atoms share the space.", "Our own script averages the atoms' charges, and gives any maximum of the density on a bond between two like atoms of a non-metal or metalloid to those atoms.", "Electrons between the atoms, as in an electride, count as an atom's unless the density has a maximum there.", "The values leave out spin–orbit coupling."], "structure": {"cell": {"a": 3.125, "b": 3.229, "c": 8.585}, "sites": [["Nb", "2a", 0, 0, 0], ["W", "2b", 0.5, 0, 0.29], ["B", "2a", 0, 0, 0.7076], ["B", "2b", 0.5, 0, 0.5885]], "relaxed_in": "r²SCAN", "starting_structure": "a calculated one from the Materials Project"}, "values": {"mean_charges_e": {"Nb": 1.25, "W": 0.6, "B": -0.92}, "charges_of_unlike_sites_e": {"B1": -0.9, "B2": -0.95}, "mean_basin_volumes_Å3": {"Nb": 11.8, "W": 14.1, "B": 8.7}}, "ground_state": {"method": "r²SCAN", "program": "our DFT code", "energy_above_hull_meV_per_atom": 0, "magnetic_order": "none"}, "run_times": {"this_property": ["Our DFT code, r²SCAN single point with Bader charges (4 atoms, 5,040 k-points): 33 s on 4 vCPUs (AMD EPYC)."]}}